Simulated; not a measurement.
{"formula": "Al6Ge5", "space_group": "R-3c", "property": "point defect", "of": {"defect": "P on Ge's site", "site": ["Ge", "12c", 0, 0, 0.1435]}, "method": {"name": "r²SCAN supercell at one k-point, searched from several starting structures in PBEsol, corrected for its size, and set against HSE06's band edges", "program": "VASP 6.6.1, with our DFT code for the band edges and the permittivity, and pydefect 0.10.1 for the correction", "known_error": "Twenty donors' levels were 0.15 eV from measured ones on average, but the seven deeper than 0.1 eV were 0.4 off and the worst 1.4; formation energies were 0.5 eV off for Schottky and Frenkel pairs, nearly all in halides, and a like calculation of neutral oxygen vacancies was 0.8 eV off."}, "notes": ["Charges from +1 to −1 were calculated, in a supercell of 66 atoms whose images lie 11.5 Å apart. There, at one mean-value k-point, away from Γ, VASP relaxed nine defect structures with PBEsol, and then, with r²SCAN, the best at each charge that the defect held. A relaxation stops, often at its first step in the second functional, once it is predicted to gain under 4 meV more in the first or 8 meV in the second, and that gain is counted. One that runs out of steps may have up to 50 meV left. The size correction (after Kumagai and Oba) uses a static permittivity of 32 to 49 by axis. Of two sites it is on the one that is lowest at a charge of +1, by 0.17 eV in PBEsol. Its other charges were started only there, and on another site its levels may differ.", "Only the nearest neighbours are listed, so longer bonds may be left out."], "caution": "Some of these results are doubtful; see the notes after them.", "structure": {"cell": {"a": 11.456, "c": 11.665}, "sites": [["Al", "36f", 0.0763, 0.2388, 0.4091], ["Ge", "12c", 0, 0, 0.1435], ["Ge", "18e", 0.3498, 0, 0.25]], "relaxed_in": "r²SCAN", "starting_structure": "a calculated one from the Materials Project"}, "values": {"host_band_gap_eV": 0.83, "stable_charges": [1, 0], "transition_levels": [{"charges": "+1/0", "above_valence_band_eV": 0.82, "below_conduction_band_eV": 0.0, "kind": "shallow donor"}], "formation_energy_with_fermi_level_at_valence_band_top_eV": {"+1": 0.47, "0": 1.29}, "formation_energy_with_fermi_level_in_mid_gap_eV": 0.88, "growth_for_these_energies": {"favours_the_defect": "most", "chemical_potentials_from_elements_at_0_K_eV": {"P": -1.49, "Ge": 0.0}, "in_equilibrium_with": ["the phases into which the crystal would decompose, in its place", "elemental Al", "solid AlP from the Materials Project"]}}, "ground_state": {"method": "r²SCAN", "program": "our DFT code", "energy_above_hull_meV_per_atom": 47, "magnetic_order": "none"}, "notes_on_the_results": {"notes": ["Aligned by the mean electrostatic potential, HSE06's valence-band top lies 0.13 eV below r²SCAN's, and its conduction-band bottom 0.03 eV above r²SCAN's, whose gap is 0.67 eV with the supercell's settings. Unless it is said below, a deep level stays put while those edges move, so its depth changes by that edge's shift.", "The level (+1/0) is shallow: no deeper state of its electron was found by a search that began in PBEsol, and a hydrogen-like model with a calculated band mass of 0.24 free-electron masses binds it by under 0.01 eV.", "At a charge of +1, it has 1 Ge at 2.41 Å and 3 Al at 2.43 Å, where Ge had 1 Ge at 2.48 Å and 3 Al at 2.50 Å.", "These energies put the crystal 47 meV per atom above its competing phases of other formulas, so it is taken as level with them, which narrows the chemical potentials' range or fixes them.", "At a charge of −1 the extra electrons spread widely from each of the search's usual starting structures that settled in PBEsol, whose conduction band lies too low. So four distorted starting structures were relaxed again at a k-point where that band lies 0.37 eV higher. None gave a settled structure with those electrons localised in the gap. A DX centre isn't ruled out.", "The remaining notes are on the crystal's structure and ground state.", "At its size, the gap in r²SCAN is typically 20 to 40% too narrow, by our tests, and can be under half the real one."]}, "run_times": {"this_property": ["Our DFT code, r²SCAN single point (22 atoms, 3×3×3 k-mesh): 7 s on 4 vCPUs (AMD EPYC).", "Our DFT code, HSE06 single point with band energies (22 atoms, 54 k-points, bands at 6 k-points): 5.0 min on 16 vCPUs (AMD EPYC).", "Our DFT code, r²SCAN single point with band energies (22 atoms, 54 k-points, bands at 4 k-points): 11 s on 4 vCPUs (AMD EPYC).", "Our DFT code, r²SCAN DFPT Γ-point phonons, permittivity and Born charges with their ground state (22 atoms, 54 k-points, 250-point k-mesh for the density and further k-points of its own for the field's response): 2.5 min on 16 vCPUs (AMD EPYC).", "pydefect, finite-size charge corrections, 8 runs: 2 to 3 s each on 4 vCPUs (AMD EPYC), summing to 22 s.", "Its runs, timed or not, include those on the perfect crystal, and any on an element, but not those behind its hull of competing phases."]}}